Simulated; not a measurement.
{"property": "cleavage", "host": "Ti2N", "host_structure": "anti-rutile-type", "plane": "(1 0 0)", "series": ["The cleavage of anti-rutile-type Ti2N", "The cleavage of anti-rutile-type crystals on (1 0 0)"], "definition": "The work of separation is the energy to part the crystal at a cut, per unit area, and so is the sum of the two new faces' energies. The rigid one moves the two sides apart with no atom relaxed, and the traction is its slope with the opening. The cut is the one with the lowest relaxed work that was found in the plane's own cell, and the lowest work also counts any wider cell that was searched. Griffith's toughness is the stress intensity at which a sharp mode-I crack on this plane releases the lowest work, by anisotropic elasticity in plane strain. It is given as a range over the directions of the crack's front. It leaves out lattice trapping and plastic flow, so a ductile metal's real toughness is far higher. The z axis is the plane's normal, so a slab's upper face is (1 0 0).", "method": "r²SCAN in VASP 6.6.1 (a patched build), on 24 atoms that are 19.7 Å thick, in a cell of 3.02 × 4.93 Å, with about 12.5 Å of vacuum once they're apart. The learned potential PET-MAD ranked 3 cuts of the plane's own cell, and searched the lowest for other forms, in 92 relaxations from shakes and bursts of heat. It searched 3 doubled cells likewise, for reconstructions and stepped cuts, in 904 more. r²SCAN then relaxed the starts that are listed, and every value and structure here is DFT's. No atom was added or removed, and a reconstruction of a longer period would be missed. Forms in which N or O pairs as in a molecule were left out, where there was any other. Proposed forms in which a layer peels off were left out, since in a metastable crystal they begin another phase. So were clean faces on which the search's heat or hard shakes had put an atom on another element's site, or sunk one metal below another, which takes diffusion. The slab's middle, with 6 of its atoms, was held as in the crystal. The rest was relaxed on 32 k-points, and the energy is on 96 k-points, with Methfessel–Paxton smearing of 0.2 eV and, where its faces differ, a dipole correction. A relaxation had that only if the slab has a gap and its two vacuum levels differ by over 1 eV. The closed cell has the same points in the plane, and its cut was opened by lengthening its third vector, with fewer points along that as it opens, which can move the curve's tail by up to 3% of the work. All values are from plane waves to 600 eV and the PAW datasets Ti_sv_GW and N_GW_new. Stresses were corrected for the basis's Pulay stress. Moments, parallel on each face, were tried on any d elements among the atoms that lose bonds, and then also on any C or N that loses about three or more. A magnetic state is given if it's over 4 meV lower, so where moments are just setting in, a traction can be too high by a few per cent of the peak. PBEsol, RPBE and r²SCAN+rVV10 repeated the key energies, and the traction at r²SCAN's peak, as single points on its structures, strained to their own lattices, but for r²SCAN+rVV10, which is on r²SCAN's. The other functionals had the starting moments of r²SCAN's magnetic states, and tried no others. Bader's charges are from critic2. Neighbours are listed out to 2.53 Å, or to 1.22 times the nearest one's distance if that is more, and gaps are those on the k-mesh. There is no spin–orbit coupling, zero-point motion or temperature.", "known_errors": "The main method missed its check against published measurements, most of them taken from abstracts or at second hand: Griffith's toughness was off by 64% (1.3 MPa√m) at the median of 12 measured planes of metallic crystals, and too low in 9, as plastic flow adds to the real one, and the order was right in 60% of the pairs whose measurements differ by over 30%. The plane of lowest toughness was one that is seen to cleave most readily in 36 of 47 crystals. In a sample of planes, a finer k-mesh or a thicker slab moved the work by under 1%, but by 3% where a face reconstructs deeply. Single points in a second code, our DFT code, on the same structures gave most works within 2%, and all within about 4%. With dispersion a slab still attracts its images: twice the vacuum raised such functionals' works by up to 0.013 J/m², which is 3% of a layered crystal's. A harder search of the wider cells was then added wherever a wider form competes, except in metallic elements, but such a plane may have a still lower one. The traction is that of the cut of the lowest rigid work, and on the learned potential another cut's peak is over 10% lower in 4% of planes.", "doubts": ["Some of these results are doubtful; see the notes after them."], "rigid_work_of_separation_J_per_m2": {"r2SCAN": 6.47, "PBEsol": 7.0, "RPBE": 5.74, "r2SCAN+rVV10": 7.01}, "relaxed_work_of_separation_J_per_m2": {"r2SCAN": 5.82, "PBEsol": 6.22, "RPBE": 5.05, "r2SCAN+rVV10": 6.35}, "relaxed_work_of_separation_in_a_wider_cell_J_per_m2": {"r2SCAN": 5.57, "PBEsol": 5.89, "RPBE": 4.89, "r2SCAN+rVV10": 6.08}, "agreement_on_the_lowest_work": "The methods span 1.19 J/m², or 21% of their mean size.", "peak_traction_GPa": {"r2SCAN": 37.4, "PBEsol": 38.3, "RPBE": 32.4, "r2SCAN+rVV10": 38.7}, "agreement_on_the_traction": "The methods span 6.3 GPa, or 17% of their mean size.", "opening_at_the_peak_r2SCAN_ang": 0.6, "Griffith_toughness_r2SCAN_MPa_sqrt_m": [1.16, 1.34], "stiffness_along_the_normal_r2SCAN_GPa": 304, "cut": {"bonds_broken_in_the_cell": "2 Ti–N of 2.07 Å", "outermost_atoms": "1 Ti on both faces", "gap_between_its_atomic_planes_ang": 0.46, "bonds_broken_per_nm2": 13.4, "rigid_work_per_broken_bond_r2SCAN_eV": 3.01}, "perfect_crystal_r2SCAN": {"space_group": "P4_2/mnm (136)", "conventional_cell_to_which_the_indices_refer": {"a_ang": 4.935, "c_ang": 3.022}, "atoms": [{"element": "Ti", "neighbours_ang": "3 N at 2.072", "bader_charge_e": 1.01}, {"element": "N", "neighbours_ang": "6 Ti at 2.072", "bader_charge_e": -2.02}]}, "rigid_opening_r2SCAN": {"columns": ["opening_ang", "energy_J_per_m2", "traction_GPa", "largest_moment_muB"], "rows": ["0 | 0.0 | -0.08 | –", "0.15 | 0.156 | 19.2 | –", "0.3 | 0.541 | 30.8 | –", "0.45 | 1.05 | 36.2 | –", "0.6 | 1.606 | 37.4 | –", "0.8 | 2.338 | 35.3 | –", "1.05 | 3.137 | 28.3 | 0.33", "1.4 | 3.97 | 19.1 | 0.48", "1.9 | 4.703 | 11.6 | 0.61", "2.6 | 5.392 | 8.31 | 0.67", "3.6 | 6.031 | 4.39 | 0.77", "apart | 6.475 | – | 0.87"]}, "starts_on_the_coarser_mesh_r2SCAN": [{"start": "the rigid cut", "work_J_per_m2": 6.09}, {"start": "the rigid cut", "cut": {"bonds_broken_in_the_cell": "3 Ti–N of 2.07 Å", "outermost_atoms": "1 Ti on the upper face and 1 N on the lower", "gap_between_its_atomic_planes_ang": 1.0}, "work_J_per_m2": 6.08}, {"start": "a trial of moments", "work_J_per_m2": 5.82, "ended": "as the one given"}, {"start": "a trial of moments", "cut": {"bonds_broken_in_the_cell": "3 Ti–N of 2.07 Å", "outermost_atoms": "1 Ti on the upper face and 1 N on the lower", "gap_between_its_atomic_planes_ang": 1.0}, "work_J_per_m2": 5.96}, {"start": "a trial of moments that has some on C or N", "cut": {"bonds_broken_in_the_cell": "3 Ti–N of 2.07 Å", "outermost_atoms": "1 Ti on the upper face and 1 N on the lower", "gap_between_its_atomic_planes_ang": 1.0}, "work_J_per_m2": 5.84}, {"start": "a shake of the best", "work_J_per_m2": 5.82}, {"start": "the potential's lowest", "cells": 2, "cut": "another, which is stepped", "work_J_per_m2": 5.71}, {"start": "a trial of moments", "cells": 2, "cut": "another, which is stepped", "work_J_per_m2": 5.57, "ended": "as the one given"}, {"start": "a trial of moments that has some on C or N", "cells": 2, "cut": "another, which is stepped", "work_J_per_m2": 5.57}], "relaxed_slab_r2SCAN": {"work_function_eV": 3.59, "moment_muB_per_cell": 2.07, "outermost_atoms_of_either_face": [{"element": "Ti", "depth_ang": 0.0, "moved_outwards_ang": -0.2, "moved_sideways_ang": 0.12, "neighbours_ang": "2 N at 1.988", "bader_charge_e": 0.76, "moment_muB": 0.66}, {"element": "N", "depth_ang": 0.64, "moved_outwards_ang": 0.16, "moved_sideways_ang": 0.0, "neighbours_ang": "2 Ti at 1.988, 2 Ti at 2.110, 1 Ti at 2.181", "bader_charge_e": -1.88, "moment_muB": -0.05}, {"element": "Ti", "depth_ang": 1.6, "moved_outwards_ang": 0.2, "moved_sideways_ang": 0.11, "neighbours_ang": "3 N at 2.113", "bader_charge_e": 1.12, "moment_muB": 0.02}, {"element": "Ti", "depth_ang": 2.36, "moved_outwards_ang": -0.09, "moved_sideways_ang": 0.12, "neighbours_ang": "2 N at 2.078, 1 N at 2.181", "bader_charge_e": 0.93, "moment_muB": -0.13}], "structure": {"cell_ang": [[3.022, 0.0, 0.0], [0.0, 4.935, 0.0], [0.0, 0.0, 31.8]], "atoms_ang": ["Ti -1.511 1.122 6.447", "N 0.000 0.001 7.090", "Ti -1.511 3.820 8.051", "Ti 0.000 1.347 8.806", "N -1.511 2.472 9.684", "Ti 0.000 3.537 10.610", "Ti -1.511 1.070 11.231", "N 0.000 0.006 12.174", "Ti -1.511 3.915 13.142", "Ti 0.000 1.465 13.652", "N -1.511 2.467 14.654", "Ti 0.000 3.469 15.656", "Ti -1.511 1.002 16.119", "N 0.000 0.000 17.121", "Ti -1.511 3.933 18.123", "Ti 0.000 1.448 18.633", "N -1.511 2.474 19.601", "Ti 0.000 3.537 20.544", "Ti -1.511 1.070 21.165", "N 0.000 0.005 22.091", "Ti -1.511 3.815 22.969", "Ti 0.000 1.353 23.724", "N -1.511 2.469 24.685", "Ti 0.000 3.589 25.329"]}}, "slab_in_the_wider_cell_r2SCAN": {"cell": "3.02 × 9.87 Å", "sort": "a stepped cut, which shares the atoms otherwise between the sides", "work_function_eV": {"upper_face": 3.7, "lower_face": 3.96}, "moment_muB_per_cell": 4.37, "outermost_atoms_of_the_upper_face": [{"element": "Ti", "depth_ang": 0.0, "neighbours_ang": "1 N at 2.026", "bader_charge_e": 0.27, "moment_muB": 0.41}, {"element": "Ti", "depth_ang": 0.56, "neighbours_ang": "2 N at 2.023", "bader_charge_e": 0.64, "moment_muB": 0.39}, {"element": "Ti", "depth_ang": 0.62, "neighbours_ang": "2 N at 2.031", "bader_charge_e": 0.74, "moment_muB": 0.44}, {"element": "N", "depth_ang": 1.32, "neighbours_ang": "2 Ti at 2.031, 2 Ti at 2.088, 1 Ti at 2.158", "bader_charge_e": -1.85, "moment_muB": -0.01}, {"element": "N", "depth_ang": 1.48, "neighbours_ang": "3 Ti at 2.024, 1 Ti at 2.067, 2 Ti at 2.085", "bader_charge_e": -2.07, "moment_muB": -0.02}], "outermost_atoms_of_the_lower_face": [{"element": "Ti", "depth_ang": 0.0, "neighbours_ang": "2 N at 2.003", "bader_charge_e": 0.73, "moment_muB": 0.62}, {"element": "N", "depth_ang": 0.65, "neighbours_ang": "2 Ti at 2.003, 2 Ti at 2.094, 1 Ti at 2.173", "bader_charge_e": -1.88, "moment_muB": -0.05}, {"element": "Ti", "depth_ang": 1.67, "neighbours_ang": "1 N at 1.980, 1 N at 2.051", "bader_charge_e": 0.77, "moment_muB": 0.32}, {"element": "Ti", "depth_ang": 1.69, "neighbours_ang": "1 N at 2.044, 2 N at 2.094", "bader_charge_e": 1.11, "moment_muB": 0.08}, {"element": "Ti", "depth_ang": 2.38, "neighbours_ang": "2 N at 2.086, 1 N at 2.173", "bader_charge_e": 0.95, "moment_muB": -0.08}], "structure": {"cell_ang": [[3.022, 0.0, 0.0], [0.0, 9.869, 0.0], [0.0, 0.0, 32.2]], "atoms_ang": ["Ti 0.001 1.396 6.367", "Ti 0.001 6.297 11.231", "N -1.511 2.536 7.022", "N 0.001 7.454 9.516", "Ti 0.001 3.556 8.052", "Ti 0.001 8.768 8.036", "Ti -1.511 1.219 8.750", "Ti -1.511 6.106 8.889", "N 0.001 0.124 9.681", "N 0.001 4.851 9.633", "Ti -1.511 3.850 10.610", "Ti -1.511 8.695 10.479", "Ti 0.001 1.388 11.229", "Ti 0.001 6.400 16.119", "N -1.511 2.454 12.176", "N -1.511 7.394 12.154", "Ti 0.001 3.476 13.149", "Ti 0.001 8.432 13.121", "Ti -1.511 1.002 13.652", "Ti -1.511 5.937 13.652", "N 0.001 0.000 14.654", "N 0.001 4.935 14.654", "Ti -1.511 3.933 15.656", "Ti -1.511 8.867 15.656", "Ti 0.001 1.465 16.119", "Ti 0.001 6.369 21.071", "N -1.511 2.467 17.121", "N -1.511 7.402 17.121", "Ti 0.001 3.469 18.123", "Ti 0.001 8.404 18.123", "Ti -1.511 1.002 18.587", "Ti -1.511 5.937 18.587", "N 0.001 0.011 19.586", "N 0.001 4.921 19.586", "Ti -1.511 3.886 20.558", "Ti -1.511 8.833 20.534", "Ti 0.001 1.409 21.155", "Ti 0.001 6.338 25.989", "N -1.511 2.440 22.093", "N -1.511 7.423 22.029", "Ti 0.001 3.553 22.992", "Ti 0.001 8.491 22.984", "Ti -1.511 1.068 23.727", "Ti -1.511 6.038 23.564", "N 0.001 -0.026 24.666", "N 0.001 4.956 24.509", "Ti -1.511 3.975 25.429", "Ti -1.511 8.682 25.369"]}}, "notes_on_the_results": {"doubts": ["r²SCAN gave the host's atoms at the faces moments of up to 0.87 μB, though the crystal isn't a magnet. It tends to overstate metals' magnetism.", "From either of two starts, a single point for PBEsol's value kept under half the moments of the state that it repeats, so it may be another magnetic state's."]}, "run_times": ["r²SCAN relaxation of the crystal, in VASP (6 atoms): 435 s on 32 vCPUs (AMD EPYC).", "a search of cuts and their faces on the learned potential PET-MAD (24 atoms): 278 s on 16 vCPUs (AMD EPYC).", "r²SCAN relaxation of a slab, in VASP, 9 runs (24 to 48 atoms): 1,285 to 9,002 s each on 32 vCPUs (AMD EPYC, Intel Xeon).", "r²SCAN relaxation of a slab, from a shake, in VASP (24 atoms): 3,941 s on 32 vCPUs (AMD EPYC).", "r²SCAN single point of a slab, in VASP, 6 runs (24 to 48 atoms): 294 to 11,649 s each on 32 vCPUs (AMD EPYC, Intel Xeon).", "r²SCAN single point of the closed cell, in VASP (24 atoms): 543 s on 32 vCPUs (AMD EPYC).", "r²SCAN single point of a partly opened cut, in VASP, 10 runs (24 atoms): 715 to 3,560 s each on 32 vCPUs (AMD EPYC).", "PBEsol relaxation of the crystal, in VASP (6 atoms): 79 s on 32 vCPUs (Intel Xeon).", "PBEsol single point of the closed cell, in VASP (24 atoms): 589 s on 32 vCPUs (AMD EPYC).", "PBEsol single point of a slab, in VASP, 6 runs (24 to 48 atoms): 943 to 10,216 s each on 32 vCPUs (AMD EPYC, Intel Xeon).", "PBEsol single point of a partly opened cut, in VASP (24 atoms): 568 s on 32 vCPUs (AMD EPYC).", "RPBE relaxation of the crystal, in VASP (6 atoms): 100 s on 32 vCPUs (AMD EPYC).", "RPBE single point of the closed cell, in VASP (24 atoms): 518 s on 32 vCPUs (AMD EPYC).", "RPBE single point of a slab, in VASP, 4 runs (24 to 48 atoms): 1,082 to 6,721 s each on 32 vCPUs (AMD EPYC, Intel Xeon).", "RPBE single point of a partly opened cut, in VASP (24 atoms): 403 s on 32 vCPUs (Intel Xeon).", "r²SCAN+rVV10 single point of the closed cell, in VASP (24 atoms): 620 s on 32 vCPUs (AMD EPYC).", "r²SCAN+rVV10 single point of a slab, in VASP, 4 runs (24 to 48 atoms): 1,781 to 10,571 s each on 32 vCPUs (AMD EPYC, Intel Xeon).", "r²SCAN+rVV10 single point of a partly opened cut, in VASP (24 atoms): 929 s on 32 vCPUs (AMD EPYC).", "a search of faces in a wider cell on the learned potential PET-MAD, 6 runs (48 atoms): 349 to 943 s each on 16 vCPUs (AMD EPYC).", "r²SCAN phonons and stiffness of the unstrained crystal, in VASP (24 atoms): 3,327 s on 32 vCPUs (AMD EPYC)."]}